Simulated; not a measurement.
{"formula": "Tl3Re2OBr10", "space_group": "I4/mmm", "property": "electric field gradients and quadrupole couplings", "method": {"name": "r²SCAN+rVV10", "program": "dft", "known_error": "In our tests on 74 crystals, none a known magnet or with a U, 83 quadrupole couplings lay typically 10% from the measured ones, but small ones can be far off, and in four salts with nearly degenerate d orbitals Fe's Mössbauer splittings were mostly 1.6 to 3 times too large."}, "notes": ["The gradients are for atoms at rest. Vzz is the tensor's principal value of largest size. A coupling is the size of eQVzz/h, for the isotope's tabulated quadrupole moment Q (Stone, IAEA, INDC(NDS)-0833, 2021). A site's number counts its element's sites in the structure's order. The gradients are calculated with harder PAW data than usual, which can change the gradients at elements other than Re by about a tenth.", "Spin–orbit coupling is left out, which can move the gradients at and beside Tl and Re. In our tests it moved some heavy elements' by next to nothing, and Bi's in Bi₂Se₃ by over half.", "The remaining notes are on the crystal's structure and ground state.", "Without a U, the gap in r²SCAN+rVV10 of a compound with moments on an open d shell can be several times too narrow.", "The magnetic orders were compared without spin–orbit coupling, which is strong on Re, and can change which is lowest.", "r²SCAN+rVV10 can choose the wrong magnetic order, or give one to a crystal that really has none."], "caution": "The crystal's structure or ground state is in some doubt; see the notes after the results.", "structure": {"cell": {"a": 7.331, "c": 17.737}, "sites": [["Tl", "2a", 0, 0, 0], ["Tl", "4d", 0, 0.5, 0.25], ["Re", "4e", 0, 0, 0.3963], ["O", "2b", 0, 0, 0.5], ["Br", "4e", 0, 0, 0.253], ["Br", "16m", 0.2412, 0.2412, 0.3886]], "relaxed_in": "r²SCAN+rVV10", "starting_structure": "a calculated one, made by putting other elements into a structure from the Materials Project or the Crystallography Open Database and relaxing it with the learned potential PET-OMat"}, "values": {"sites": {"Tl1": {"Vzz_1e21_V_per_m2": -2.1, "asymmetry": 0.33}, "Tl2": {"Vzz_1e21_V_per_m2": 1.84, "asymmetry": 0.02}, "Re": {"Vzz_1e21_V_per_m2": 25.6, "asymmetry": 0.44, "isotope": "187Re", "quadrupole_coupling_size_MHz": 1199, "highest_NQR_line_MHz": 347}, "O": {"Vzz_1e21_V_per_m2": -3.66, "asymmetry": 0.14, "isotope": "17O", "quadrupole_coupling_size_MHz": 2.26, "highest_NQR_line_MHz": 0.677}, "Br1": {"Vzz_1e21_V_per_m2": 25.7, "asymmetry": 0.19, "isotope": "79Br", "quadrupole_coupling_size_MHz": 192, "highest_NQR_line_MHz": 96.6}, "Br2": {"Vzz_1e21_V_per_m2": 35.4, "asymmetry": 0.09, "isotope": "79Br", "quadrupole_coupling_size_MHz": 264, "highest_NQR_line_MHz": 132}}}, "ground_state": {"method": "r²SCAN+rVV10", "program": "dft", "energy_above_hull_meV_per_atom": 49, "magnetic_order": "antiferromagnetic"}, "notes_on_the_results": {"notes": ["By Löwdin's projections, Re's d orbitals hold 5.30 electrons, and dxy + dx²−y² − (dxz + dyz)/2 − dz² is +0.17, with z along the axis of Vzz. These counts move charge from anions to cations, so they compare only between sites with like neighbours, and to about 0.03 electron. A positive imbalance makes Vzz more positive, but uneven p orbitals, which aren't counted, often outweigh it.", "The gradients are those of the magnetic state, whose order, uneven filling of the orbitals or slight distortion can give a site a gradient or an asymmetry that the structure's symmetry forbids. Where it makes a site's atoms differ, the largest is given. Vzz runs from −19.1 to +25.6 at Re, from +24.4 to +25.7 at Br1 and from +31.6 to +35.4 at Br2. An NQR line leaves out the hyperfine field of that order, which would split it.", "The remaining notes are on the crystal's structure and ground state.", "A distortion to a lower symmetry shifts atoms by up to 0.05 Å, which is averaged out in the structure that is given.", "The ground state's band edges weren't searched for again with spin–orbit coupling, so its gap with that may be too wide."]}, "run_times": {"this_property": ["r²SCAN+rVV10 single point with electric field gradients (32 atoms, 64 k-points, spin-polarised, 800 eV cutoff): 22 min on 16 vCPUs (Intel Xeon).", "r²SCAN+rVV10 single point (32 atoms, 64 k-points, spin-polarised): 4.0 min on 16 vCPUs (Intel Xeon).", "Together these used 7.0 vCPU-hours."]}}